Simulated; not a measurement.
{"film": "amorphous In–Ga–Zn oxide (In:Ga:Zn = 1:4:1)", "defect": "a doubly ionised oxygen vacancy", "series": "Oxygen vacancies in whole cells of amorphous In–Ga–Zn oxides, from film to film", "method": "Plane-wave PAW DFT in our DFT code, at the one k-point (¼, ¼, ¼) and at the film's own fixed lattice. r²SCAN found the structures, with the middle of a smooth cutoff at 330 eV in the searches and then at 540 eV. HSE06, DD-PBE0 and HISS are single points at those structures, at 510 eV. DD-PBE0 has 1/ε∞ = 0.294 of exact exchange, by the film's calculated ε∞, and HISS is a double range-separated hybrid. An even number of electrons was relaxed without spin, and then tested for a lower magnetic state in r²SCAN, but not in the hybrids. \"HSE06, relaxed\" has each structure converged again in HSE06. The search alone was at the k-point (½, ½, ½). A site is named by the metals about its O in the perfect film. A vacancy's site is the O's place that is left over when all O are matched to those by the least movement. The vacancy was relaxed at every O, and again with each near O halfway into it. Further starts came from a learned potential, which relaxed nine hard shakes at every O, and annealed the 16 lowest sites for 16 ps at up to 900 K. The neutral vacancy was relaxed at every O and about the lowest ionised forms, with metals drawn together, but had no anneal of its own, which may raise the level. A neutral form counts only if it keeps its electrons, though one that gives them to the conduction band may lie lower. A minimum or a hop wasn't kept if its atoms that move over 0.5 Å (16 or more, for a neutral form) form a chain across the cell, and so join their own images. A glass can relax for good when it's disturbed. So at low or limiting minima the defect was undone and the film relaxed, and any gain of over 0.05 eV was added back there, and at each minimum that is nearer to that film than to the first. That test can miss a gain, so a low site may still owe some of its depth to one. It can also find a gain that a form hadn't taken, which puts that form too high. A vacancy's O was put back in its own place and in other holes, 24 of them for the lowest sites. A minimum's chain across the cell was counted from the first film. But once the search had ended, up to two refused minima of charge +2 were tested further, if they lay over 0.05 eV under the lowest and had no chain as counted from a film that had relaxed for good. Each was kept if it stayed that low after more tests for a gain, and also after allowing for its change against plain vacancies in a cell four times as large. A gain that those tests found was also added back at any kept minimum that is nearer to its film than to every earlier one. The table's energies are r²SCAN single points at 540 eV on the search's structures. An O's lowest minimum may also be one that the search for hops came upon, and the low sites were searched hardest. The cell's lowest were relaxed again at 540 eV. A linear fit of ours, of the hybrids' energies to interatomic distances, then picked any further minima of charge +2 that a hybrid might put under the lowest, and up to three of those were converged too. One was passed over if it lay in another relaxed film, or if its own or a neighbour's undoing showed a gain in r²SCAN, or by that fit one of over half its depth in a hybrid. No value is the fit's. A formation energy has the Fermi level at the same method's conduction edge, with the atoms at rest, counts O from ½O₂ and H from ½H₂, and has Kumagai and Oba's correction for a charge's images, as the mean over the cell's converged structures at that charge. The level is the Fermi level at which the lowest forms that were found at the two charges tie, wherever they lie in the cell. It's counted from that edge, so one in the gap is negative. Lengths, charges and harmonic wavenumbers are r²SCAN's. In, Ga and Zn count as bonded to O within 2.65, 2.35 and 2.5 Å, and to H within 2.45, 2.2 and 2.25. A bond to O is broken or made if it passes that by 0.15 Å on both sides.", "film's_making": "The film is modelled by 8 cubic, periodic and stoichiometric cells of 174 atoms, with no surface and no hydrogen of their own. A learned potential cooled each from a melt, at 10 K/ps from 1,900 to 700 K, at no pressure. r²SCAN relaxed the cells to zero pressure, though a cube keeps a shear stress of about 1 GPa, and aged them: it put a vacancy (neutral, and +2) or a proton at each O, or a hydride beside each metal atom, relaxed, undid that and relaxed again, and kept any form that was over 0.04 eV lower with no O–O or metal–metal bond. A wider search can still find lower ones. A sputtered or ALD film isn't made so, and its structure may differ.", "known_errors": "In six cells of different compositions, r²SCAN's search for the ionised vacancy went on with more starts at every O, about 65% more hops and a longer anneal at 1,000 K, which lowered the lowest site in two, by 0.05 and 0.15 eV (2 and 10% of the long-range barrier). None of those cells was of lowered density. A minimum that is nearer to several relaxed films than to the first takes the greatest of their gains, which may be too much. At the search's own sites every method takes r²SCAN's gain, which the lowest has in about a third of the cells. Some of a site's depth in a hybrid may be a gain of the film's that r²SCAN lacks. The remaining tests were of defects at single sites in such films. Forms in five compositions were relaxed again in cells eight times as large, in r²SCAN at the lower cutoff and with no new search. Some bare vacancies then gave their electrons to the band, and fell by 0.4 to 1.5 eV (30% of r²SCAN's gap or more), so the small cell can hold forms that a film wouldn't. They were all three neutral ones whose filled level lay within 0.3 eV of the conduction edge, three of 13 from there to 0.7, and seven of nine at +1 within 0.6, but none of 13 deeper forms. With electrons kept at the defect, 39 levels moved by 0.05 eV (root mean square; 4% of that gap), and 81 formation energies by 0.06, but 20 others, in which more than five atoms move over 0.5 Å, by 0.18 (15%). At the same structures, 16 r²SCAN levels differed in VASP by 0.04 eV, and 40 formation energies by 0.07 (root mean squares; 3 and 5% of the gap). From each method's conduction edge, 29 levels lay on average 0.57 eV higher in r²SCAN than in the RPA with G₀W₀'s edge, and 0.40 higher in HSE06 (19 and 14% of G₀W₀'s gap). DD-PBE0's and HISS's differed from the RPA's by 2 and 5% of it (root mean squares), though their gaps are 17% wider.", "lab_check": "We found no measured thermodynamic level or formation energy of this defect in an amorphous film, so those and their trends with composition are unchecked. In crystalline ZnO, each method makes the vacancy deep, with no stable +1 charge, as is observed. Its filled level's depth there was 32% (1.0 eV) less than its absorption peak's energy in HSE06, which misses our bar of 0.8 eV, and 9 to 11% less in DD-PBE0 and HISS. With no bar set, 53 neutral vacancies' filled levels in amorphous InGaZnO₄ were compared with the mean optical depths of states in two sorts of transistor, which were put down to vacancies only by comparison with DFT. On average HSE06's were 17 and 31% too shallow, DD-PBE0's 36 and 13% too deep, and HISS's within 15%. HSE06's gap of amorphous InGaZnO₄ is 21% under measured ones, and DD-PBE0's and HISS's are 8 to 9% over.", "cell": {"name": "cell 8", "atoms": "In12 Ga48 Zn12 O102", "side_Å": 12.8, "film's_density_g/cm³": 5.53, "defects_per_cm³": "5e+20"}, "table_in_r²SCAN": {"columns": "the O that was taken out and its metals; after a plain relaxation, the O whose place is vacant, the furthest move of an atom in Å and the energy; and the energy of the lowest minimum that was found with the first O's place vacant. Energies are in eV, over the table's lowest.", "rows": ["72 Ga3 72 1.3 2.52 2.17", "73 InGa2 73 1.3 0.37 0.31", "74 InGa2Zn 74 1.8 2.13 1.20", "75 InGaZn 75 0.9 2.43 2.43", "76 Ga3 111 1.7 2.59 none", "77 GaZn2 77 0.8 2.18 2.18", "78 Ga3 78 1.1 1.68 1.50", "79 In2Ga 79 0.6 3.23 3.23", "80 InGa2 80 0.6 0.94 0.26", "81 InGa2 81 1.2 1.26 1.17", "82 Ga3 82 1.1 0.10 0.04", "83 In2Ga2 83 1.2 1.30 0.66", "84 InGa2 84 1.5 1.18 0.95", "85 In2Ga2 85 0.8 1.71 1.71", "86 Ga2Zn2 86 0.8 1.71 1.69", "87 Ga3Zn 87 0.8 1.50 0.92", "88 Ga3 88 0.6 2.75 0.00", "89 Ga3Zn 89 0.8 1.72 1.72", "90 Ga2Zn 90 0.8 1.01 0.89", "91 InGaZn 91 0.9 2.01 2.01", "92 Ga2Zn2 92 0.9 0.53 0.53", "93 Ga3 93 1.0 2.13 1.74", "94 Ga3 132 2.6 0.58 none", "95 InGa2 172 2.8 0.15 1.70", "96 Ga3 96 0.8 2.51 1.24", "97 InGa2 97 0.9 0.95 0.62", "98 InGa2 98 0.9 1.90 1.90", "99 Ga3 99 0.9 2.87 2.87", "100 In2Zn2 100 1.3 2.18 2.18", "101 Ga3 107 1.8 1.90 3.70", "102 InGa2 102 0.8 2.23 2.21", "103 Ga2Zn 172 2.6 0.15 3.39", "104 In3Ga 104 1.0 1.79 0.99", "105 In2Ga2 105 1.1 2.29 2.29", "106 InGa2 106 0.8 2.11 2.03", "107 InGa2 107 1.8 1.50 1.50", "108 In2GaZn 108 0.7 2.15 1.99", "109 Ga3Zn 109 1.6 1.93 1.93", "110 InGa2 110 1.1 1.62 1.47", "111 Ga2Zn 111 0.8 2.04 1.89", "112 Ga3 112 0.8 1.83 1.74", "113 Ga3 113 1.3 2.96 1.41", "114 InGa2Zn 114 1.2 1.49 1.30", "115 Ga2Zn 132 2.9 0.58 1.84", "116 InGa2 116 1.3 1.22 1.05", "117 InGa2 159 3.0 1.44 none", "118 InGa3 118 1.1 1.63 1.17", "119 Ga2Zn 119 1.2 2.68 2.68", "120 InGa2 120 1.3 2.55 2.55", "121 Ga2Zn 121 0.6 1.65 0.66", "122 In2Zn2 122 1.1 1.10 1.10", "123 InGa2Zn 123 1.1 1.63 1.46", "124 Ga2Zn 124 0.9 2.63 2.45", "125 InGaZn 125 1.2 0.57 0.57", "126 Ga2Zn 126 1.0 2.79 2.79", "127 Ga3 172 1.7 0.15 0.69", "128 Ga3 128 0.8 1.38 0.48", "129 InGa2 129 1.1 3.12 3.05", "130 Ga3 130 1.0 1.61 1.40", "131 InGa2 172 3.1 0.15 2.93", "132 Ga3 132 0.7 0.58 0.05", "133 Ga3 128 1.9 0.99 1.10", "134 InGa2Zn 140 2.1 0.92 1.60", "135 Ga3 135 0.4 2.38 2.14", "136 Ga3 136 0.7 1.74 1.06", "137 GaZn3 137 0.9 1.93 1.70", "138 In2Ga 138 1.0 2.08 1.86", "139 Ga3 139 1.0 0.33 0.33", "140 InGaZn 140 0.9 0.92 0.84", "141 InGaZn 141 1.0 1.22 1.22", "142 In2Ga 142 1.4 0.89 0.41", "143 InGa2Zn 143 0.6 2.11 2.11", "144 Ga3 144 1.3 1.74 1.25", "145 InGaZn 145 1.2 1.69 1.68", "146 InGa2 146 1.2 2.52 1.97", "147 Ga3 147 1.1 2.17 2.17", "148 InGa3 148 0.8 1.92 1.26", "149 Ga3Zn 172 2.4 0.15 none", "150 InGa2 150 1.2 1.12 0.83", "151 Ga3 151 1.0 1.58 1.44", "152 InGaZn 152 1.1 1.05 0.93", "153 Ga2Zn 153 0.9 1.13 0.29", "154 GaZn2 154 0.6 0.92 0.92", "155 In2GaZn 155 0.6 0.93 0.50", "156 Ga4 156 1.0 1.32 1.32", "157 Ga2Zn 157 0.8 2.24 2.24", "158 Ga2Zn 87 2.2 1.67 2.17", "159 Ga2Zn 132 1.7 0.12 0.96", "160 InGa2 145 1.6 1.68 none", "161 InGaZn 161 0.8 0.98 0.98", "162 InGa2 162 1.3 1.05 1.05", "163 Ga2Zn 163 0.8 3.11 2.74", "164 InGaZn 164 1.4 1.47 1.27", "165 Ga2Zn 165 0.9 1.15 1.01", "166 In2Ga 166 0.7 2.77 2.67", "167 Ga3 167 1.1 3.25 3.25", "168 InGa2 168 1.0 2.93 2.69", "169 InGa2Zn 169 0.9 1.71 1.71", "170 Ga3 170 0.8 3.48 3.12", "171 InGaZn 172 3.0 0.15 none", "172 InGa2 172 0.8 0.15 0.15", "173 Ga3Zn 173 0.7 0.92 0.65"], "after_a_plain_relaxation": {"mean_eV": 1.61, "standard_deviation_eV": 0.83, "mean_by_metals_eV": {"Ga3Zn": "1.25 at 5 sites", "InGaZn": "1.25 at 10 sites", "InGa2": "1.46 at 22 sites", "Ga2Zn": "1.64 at 14 sites", "InGa2Zn": "1.67 at 6 sites", "In2Ga2": "1.77 at 3 sites", "Ga3": "1.83 at 25 sites", "In2Ga": "2.24 at 4 sites"}}}, "cell's_gap_eV": {"r²SCAN": 1.56, "HSE06": 2.76, "DD-PBE0": 3.91, "HISS": 3.7, "HSE06, relaxed": 2.81}, "lowest_at_charge_+2": [{"site": "O 88 (Ga3)", "its_metals_in_the_perfect_film_(and_how_many_O_each_has)": "Ga at 1.82 Å (4 O), Ga at 1.85 Å (4 O), Ga at 1.97 Å (6 O)", "film's_change": {"furthest_move": "O by 1.48 Å", "move_over_0.5_Å": "6 O, 5 Ga and 2 Zn", "bonds_broken": "1 In–O, 5 Ga–O and 2 Zn–O", "bonds_made": "10 Ga–O and 2 Zn–O"}, "atoms_within_3.5_Å_xyz": "Ga 0.03 -0.14 1.47; O 0.29 -1.47 0.01; O -1.53 0.21 0.30; O 0.84 1.50 0.82; Ga -1.09 -0.99 -1.20; Ga -0.04 2.35 -0.49; O 0.02 1.70 -2.24; O 0.10 -0.87 -2.80; O 2.60 1.02 -1.39; Ga 1.56 0.21 -2.70; O -0.13 -1.50 2.78; O 1.97 -0.03 2.47; Ga -2.69 1.63 0.51; Ga 1.50 -2.81 -0.30; O -2.28 -0.13 -2.33; O -0.61 1.15 3.04; O -1.44 3.03 0.54", "formation_energy_eV": {"r²SCAN": 2.69, "HSE06": 2.88, "DD-PBE0": 3.83, "HISS": 3.76, "HSE06, relaxed": 2.93}}, {"site": "O 82 (Ga3)", "its_metals_in_the_perfect_film_(and_how_many_O_each_has)": "Ga at 1.84 Å (4 O), Ga at 1.87 Å (4 O), Ga at 2.13 Å (6 O)", "film's_change": {"furthest_move": "O by 1.78 Å", "move_over_0.5_Å": "5 O, 2 Ga and 1 Zn", "bonds_broken": "1 In–O, 3 Ga–O and 3 Zn–O", "bonds_made": "8 Ga–O and 2 Zn–O"}, "atoms_within_3.5_Å_xyz": "O 1.81 0.82 -0.68; Ga 1.27 -0.51 -1.90; O 0.06 0.77 -2.66; O -0.46 -2.35 1.49; O -1.34 2.19 1.21; Ga 2.54 0.88 1.00; O 2.03 -1.94 -0.72; Ga -2.21 0.46 1.86; O -0.72 0.07 2.84; O -2.32 -0.43 -2.01; O 2.32 -0.68 2.02; Ga 1.36 -2.21 2.03; Ga -1.70 1.14 -2.62; Ga -0.88 3.31 -0.19", "formation_energy_eV": {"r²SCAN": 2.73, "HSE06": 2.92, "DD-PBE0": 3.89, "HISS": 3.88, "HSE06, relaxed": 2.98}}, {"site": "O 132 (Ga3)", "its_metals_in_the_perfect_film_(and_how_many_O_each_has)": "Ga at 1.81 Å (5 O), Ga at 1.89 Å (5 O), Ga at 1.95 Å (5 O)", "film's_change": {"furthest_move": "Ga by 1.08 Å", "move_over_0.5_Å": "3 Ga, 7 O, 1 Zn and 1 In", "bonds_broken": "1 In–O, 3 Ga–O and 1 Zn–O", "bonds_made": "1 In–O, 2 Ga–O and 1 Zn–O"}, "atoms_within_3.5_Å_xyz": "O 1.47 -0.38 -0.74; Ga 1.11 1.25 0.49; O -0.72 1.49 0.89; O -1.09 -0.13 -1.77; Ga -1.38 -1.64 -0.69; Ga 0.60 0.49 -2.12; O -1.74 -1.77 1.09; O 1.06 2.12 -1.33; O 2.18 0.49 1.79; Ga 1.60 -2.21 -1.05; O -0.05 -2.89 -0.78; O -0.21 -0.33 3.02; Ga -1.42 0.96 2.55; Ga -0.60 -2.06 2.53; Ga -1.64 2.93 0.09", "formation_energy_eV": {"r²SCAN": 2.73, "HSE06": 2.91, "DD-PBE0": 3.86, "HISS": 3.68, "HSE06, relaxed": 2.98}}], "lowest_at_charge_0,_from_222_starts": [{"site": "O 152 (InGaZn)", "trapped_electrons": {"in_a_bond_whose_level_is_mixed_with_r²SCAN's_highest_valence_state,_or_lies_under_it": "Ga with 3 O (and gains 0.71 e), Zn with 2 O (and gains 0.50 e)", "closest_of_those_metals": "Ga–Zn at 2.44 Å, against 3.37 in the perfect film"}, "film's_change": {"furthest_move": "Zn by 1.16 Å", "move_over_0.5_Å": "1 Zn and 2 O", "bonds_broken": "1 Ga–O and 1 Zn–O", "bonds_made": "1 In–O"}, "atoms_within_3.5_Å_xyz": "Zn 1.21 -0.16 -0.14; Ga -0.84 -0.57 -1.40; O 1.44 0.18 1.73; O -1.69 1.60 1.57; O -2.16 0.85 -1.57; O -1.26 -1.39 2.12; In -0.38 0.48 2.78; O -2.21 -1.89 -0.91; O 3.18 -0.02 -0.54; Ga -2.46 -2.12 0.91; O -0.52 -0.93 -3.25; Ga -1.86 2.66 -1.12", "formation_energy_eV": {"r²SCAN": 2.86, "HSE06": 2.67, "DD-PBE0": 2.71, "HISS": 2.9, "HSE06, relaxed": 2.67}}, {"site": "O 107 (InGa2)", "trapped_electrons": {"in_a_bond_whose_level_is_mixed_with_r²SCAN's_highest_valence_state,_or_lies_under_it": "In with 3 O (and gains 0.64 e), Ga with 3 O (and gains 0.53 e)", "closest_of_those_metals": "In–Ga at 2.64 Å, against 3.33 in the perfect film"}, "film's_change": {"furthest_move": "In by 0.44 Å"}, "atoms_within_3.5_Å_xyz": "In -1.14 1.18 0.32; Ga 0.63 -0.37 1.52; O 1.90 -0.74 -1.27; O -0.97 0.32 -2.20; Ga 0.36 -0.94 -2.26; O 0.59 -2.23 1.22; Ga 2.48 1.04 -1.03; O 2.41 0.11 1.73; O -0.47 2.92 -0.93; O -2.25 -2.14 -0.07; O 2.12 2.31 0.27; O -3.14 0.53 -0.01; O -0.07 -0.10 3.21; Ga -1.02 -3.04 0.91; O 1.51 1.70 -2.45; O -0.45 -2.63 -2.26", "formation_energy_eV": {"r²SCAN": 2.99, "HSE06": 2.7, "DD-PBE0": 2.74, "HISS": 2.94, "HSE06, relaxed": 2.7}}], "level_(+2/0)_from_the_conduction_edge_eV": {"r²SCAN": 0.09, "HSE06": -0.1, "DD-PBE0": -0.56, "HISS": -0.39, "HSE06, relaxed": -0.13}, "methods_agree_on_its_sign": false, "notes": ["The defect was undone at 83 minima of charge +2, and gains of up to 0.14 eV were added back at 69 of all 606."], "run_times": ["rough r²SCAN relaxations of a search, in our DFT code, 129 runs (173 atoms): 99 to 4,033 s each on 4 vCPUs (AMD EPYC, Intel Xeon).", "relaxations with a learned potential, and not DFT, 2 runs (173 atoms): 94 to 95 s each on one shared H100.", "anneals by molecular dynamics, and relaxations with a learned potential, and not DFT, 2 runs (173 atoms): 331 to 332 s each on one shared H100.", "r²SCAN single points at the search's sites, with the search for lower states, in our DFT code, 7 runs (173 atoms): 60 to 133 s each on one H100.", "r²SCAN relaxation and single point, in our DFT code, 10 runs (173 to 174 atoms): 142 to 673 s each on 8 vCPUs (AMD EPYC, Intel Xeon).", "single points in HSE06, DD-PBE0, HISS, with the search for lower states, in our DFT code, 22 runs (173 to 174 atoms): 41 to 83 s each on one H100.", "HSE06 relaxation and single point, in our DFT code, 10 runs (173 to 174 atoms): 25 to 41 s each on one H100.", "rough r²SCAN relaxations of a search, in our DFT code (174 atoms): 40 s on 8 vCPUs (AMD EPYC).", "single points in r²SCAN, HSE06, DD-PBE0, HISS, with the search for lower states, in our DFT code (174 atoms): 137 s on one H100.", "single points in HSE06, with the search for lower states, in our DFT code (174 atoms): 43 s on one H100.", "the whole cell's rough r²SCAN force constants, by finite differences, in our DFT code, 19 runs (173 atoms): 135 to 198 s each on one H100.", "r²SCAN saddle search and single point, in our DFT code, 12 runs (173 atoms): 252 to 1,197 s each on 8 vCPUs (AMD EPYC, Intel Xeon).", "HSE06 saddle search and single point, in our DFT code, 12 runs (173 atoms): 26 to 105 s each on one H100.", "the molecule O₂ in each method, in our DFT code (2 atoms): 68 s on one H200."]}